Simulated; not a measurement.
{"formula": "CaPbBi2O6", "space_group": "R3", "property": "effective masses", "method": {"name": "r²SCAN without spin–orbit coupling or phonons, as the bare bands' conductivity masses, averaged over each edge's carriers at 300 K", "program": "The DFT code and BoltzTraP2 26.3.1"}, "notes": ["A carrier's mass is the harmonic mean over directions.", "The distance to the next band is the least at one k-point, among the states within 0.1 eV of the edge.", "Spin–orbit coupling on its heavy atoms can change the masses markedly.", "Coordinates of k are in the reciprocal axes of the conventional cell.", "The remaining notes are on the crystal's structure and ground state.", "The gap in r²SCAN is typically 20 to 30% too narrow, by our tests.", "With spin–orbit coupling a gap in r²SCAN is usually too narrow, so it needn't be nearer the real one than the gap without."], "caution": "Some of these results are doubtful; see the notes after them.", "values": {"electron_mass_mₑ": 7.5, "electron_masses_by_direction_mₑ": {"in the ab plane": 7.1, "along c": 8.4}, "electron_density_of_states_mass_mₑ": 20, "effective_density_of_conduction_states_at_300_K_per_cm3": 2.2e+21, "conduction_bottom_at": "zone-boundary point k = (0, 0.5, 1)", "distance_to_the_next_conduction_band_eV": 1.33, "hole_mass_mₑ": 11, "hole_masses_by_direction_mₑ": {"in the ab plane": 9.3, "along c": 15}, "hole_density_of_states_mass_mₑ": 13, "effective_density_of_valence_states_at_300_K_per_cm3": 1.1e+21, "valence_top_at": "near k = (0, 0, 0.91)", "distance_to_the_next_valence_band_eV": 0.15}, "structure": {"cell": {"a": 5.996, "c": 14.999}, "sites": [["Ca", "3a", 0, 0, 0], ["Pb", "3a", 0, 0, 0.4949], ["Bi", "3a", 0, 0, 0.2846], ["Bi", "3a", 0, 0, 0.7817], ["O", "9b", 0.0804, 0.6915, 0.0549], ["O", "9b", 0.0845, 0.3615, 0.5524]], "relaxed_in": "r²SCAN", "starting_structure": "a calculated one from the Alexandria database"}, "ground_state": {"method": "r²SCAN", "program": "dft", "energy_above_hull_meV_per_atom": 29, "magnetic_order": "none"}, "notes_on_the_results": {"on_the_method": {"known_error": "We have no test on bands as narrow as its electrons' and holes', whose masses depend strongly on the functional, and whose real carriers often hop as small polarons."}}, "run_times": {"this_property": ["r²SCAN single point with band energies, 2 runs (10 atoms, 4×4×4 k-mesh): 8 s (bands at 1 k-point) and 24 s (bands at 60 k-points) on 4 vCPUs (Intel Xeon).", "r²SCAN single point with band energies, 3 runs (10 atoms, 4×4×4 k-mesh): from 17 s (bands at 311 k-points) to 22 s (bands at 320 k-points) on 16 vCPUs, summing to 56 s.", "BoltzTraP2, band interpolation and Boltzmann transport (10 atoms, 3 bands, 331 irreducible k-points): 4 s on 4 vCPUs (Intel Xeon).", "Together these used 17 vCPU-minutes."]}}